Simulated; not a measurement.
{"formula": "Fe3Sn2", "space_group": "R-3m", "property": "sound speeds, the Debye temperature, and rough estimates of the thermal conductivity", "method": {"name": "Christoffel's equation for sound, starting from the crystal as relaxed in PBE+D3", "program": "dft", "run_in": "PBE+D3", "by_quantity": ["Debye temperature, longitudinal speed of sound, transverse speed of sound: PBE+D3, from the elastic constants"], "in_general": "The elastic constants, from strained cells in the ground state's own method, give the speeds and the Debye temperature. Cahill's model gives the conductivity of a glass, and Slack's formula a rough one for the crystal, with no scattering calculated and the anharmonicity guessed from Poisson's ratio. In our test on 51 measured crystals, with r²SCAN's elastic constants, Slack's was typically off by a factor of 2.6, either way. The ground state's own program gives the stresses. Our own scripts fit the elastic constants to them, and apply the published formulas."}, "caution": "Some of these results are doubtful; see the notes after them.", "values": {"longitudinal_sound_speed_of_a_polycrystal_in_km/s": 4.83, "shear_sound_speed_of_a_polycrystal_in_km/s": 2.74, "Debye_mean_of_the_sound_speeds_in_km/s": 3.03, "highest_sound_speed_in_any_direction_in_km/s": 5.16, "lowest_sound_speed_in_any_direction_in_km/s": 2.44, "acoustic_impedance_of_a_polycrystal_in_MRayl": 41.5, "Debye_temperature_from_the_elastic_constants_in_K": 361, "least_lattice_thermal_conductivity_at_300_K_by_Cahill's_model_in_W/(m_K)": 0.83, "lattice_thermal_conductivity_at_300_K_by_Slack's_formula_in_W/(m_K)": null}, "structure": {"cell": {"a": 5.271, "c": 19.494}, "sites": [["Fe", "18h", 0.1611, 0.8389, 0.4474], ["Sn", "6c", 0, 0, 0.102], ["Sn", "6c", 0, 0, 0.3312]], "relaxed_in": "PBE+D3", "starting_structure": "a calculated one from the Materials Project"}, "notes_on_the_results": {"notes": ["Sound, from the elastic constants by the DFT code's PBE+D3: in a polycrystal 4.83 km/s lengthwise and 2.74 in shear, from a bulk modulus of 114 GPa, a shear modulus of 64.4 GPa and a density of 8.60 g/cm³. Its acoustic impedance is 41.5 MRayl.", "The three waves' speeds in km/s are 5.12, 2.90 and 2.44 along a; 4.64, 2.67 and 2.67 along c. Over all directions they range from 2.44 to 5.16.", "Debye temperature: 361 K, from a mean speed of 3.03 km/s, which is over the single crystal's directions and weights the slowest waves most.", "Cahill's model gives 0.83 W/(m K) at 300 K for the conductivity that its lattice would have as a glass, which is roughly the least that it could have.", "In PBE+D3 it is a metal, whose electrons carry and scatter heat, so Slack's estimate is left out.", "A strain moves atoms by up to 0.06 Å, so a constant may depend on the strain's size."]}, "run_times": {"this_calculation": ["PBE+D3 relaxation in a fixed cell for the elastic constants, 5 runs (10 atoms, 13×13×13 k-mesh, spin-polarised): from 57 s (3 steps) to 9.2 min (5 steps) on 16 vCPUs, summing to 28 min.", "PBE+D3 single point for the elastic constants (10 atoms, 13×13×13 k-mesh, spin-polarised): 38 s on 16 vCPUs (AMD EPYC).", "Together these used 7.5 vCPU-hours."]}}